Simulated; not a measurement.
{"fragment": "RuOF4", "formula": "RuOF4", "covered_by": "O*, 10 in the cell, or 9.8 a nm²", "face": "Ru(0001)", "about": "Part of a network of reactions for the thermal atomic layer deposition of Ru on itself. The slab was cut from the crystal at rev-vdW-DF2's lattice (a = 2.711, c = 4.276 Å), and is 6.4 Å thick, with its lowest 50% of atoms held. In rev-vdW-DF2's tests of this slab with Cl, CO and an adatom, a finer k-mesh than the energies' moved an energy of adsorption by up to 0.01 eV (0.5%), a wider cell (where the site was the same) by 0.01 eV (0.6%), and more held layers by 0.07 eV (3.3%), where the percentages are of those energies' mean size.", "method": "Plane-wave PAW DFT in our DFT code. rev-vdW-DF2 made the structures and vibrations, from starts that learned potentials proposed, and r²SCAN+rVV10, optB88-vdW and RPBE are single points on those structures. optB88-vdW is close kin to rev-vdW-DF2, so their agreement shows little. RPBE has no dispersion, so it binds large fragments too weakly, to the slab and to each other. A star marks what is adsorbed. Energies are electronic, with no zero-point energy unless they say so. PET-MAD ran with D3 dispersion. The slab is Ru64, with its lowest 32 atoms held, in a cell of 1.02 nm² by 25 Å, with a dipole correction. Its k-mesh is 2×2 shifted for structures and 3×3 shifted for energies, which are extrapolated from a Gaussian smearing of 0.2 eV. Each energy had a search for lower electronic states. rev-vdW-DF2's also tested for a magnet, and the other methods have spin only where it found one. In a bond or a structure the slab's atoms are marked (s) and the layer's (l), and z is from the slab's highest atom under the layer alone. Atoms count as bonded within 1.22 times the sum of their covalent radii plus 0.1 Å, and hollows of different stacking aren't told apart. Wavenumbers are with the slab held still, so by the reduced mass the stretch of a bond to one of its atoms is too low, by up to about half where that atom is much the lighter. The layer is held still too, so the stretch of a heavy atom's bond to one of its light atoms can be several times too low. The layer's copies are spectators, and whatever the equation names is added to them. Every structure has that same count, which stay whole on the slab but are arranged anew, and its energy is taken against the layer alone, as its own search arranged it, which needn't be the lowest way. What is added can squeeze the spectators into the rest of a small cell, which can cost more than on a wide face at this coverage. Only a metal atom that is added, bare or in a complex, may bond to spectators, and not if one of its ligands is their like. Any other bond to one counts as another species, and so as another step. Whether such a layer would form, or last at a process's temperature, isn't tested here.", "the_layer_alone_in_rev-vdW-DF2": {"copies_by_their_bonds": {"O to 3 Ru": 10}}, "known_errors": ["Against 9 binding energies of H, O and small molecules on Ru, Rh and Ir, derived from measurements, the mean absolute error was 0.33 eV (29% of the mean size) in rev-vdW-DF2, 0.49 (43%) in r²SCAN+rVV10, 0.33 (29%) in optB88-vdW and 0.29 (25%) in RPBE. In rev-vdW-DF2, all of them were too strong. RPBE's error is mostly that of NH₃ and two alkanes, which it binds too weakly or not at all. In rev-vdW-DF2, 7 differences between them of over 0.2 eV (0.61 on average) were 25% off, and 100% had the right sign. So rev-vdW-DF2 missed our pass mark (0.2 eV and 25%, with differences under 50% off and 85% right in sign). Trends between faces are barely tested. No measured case had a halogen, a precursor or a large ligand, or was on Mo or a compound.", "In all 26 whole reactions that were checked against tabulated enthalpies (of metal halides, carbonyls and RuO₄), all four methods put the way from the gaseous precursor to the film too far uphill, by a mean 1.6 to 1.9 eV a molecule (47% to 57% of the mean size). Their spread doesn't show this error, and how it's shared among the steps is unknown.", "That check is of clean faces. Among spectators only two values were checked, water's binding among O on Ru and CO's barrier to burning among O on Rh (with 0.44 of a layer, against the measured 0.5), and the mean absolute error was 0.18 eV (20% of the mean size) in rev-vdW-DF2, 0.33 (37%) in r²SCAN+rVV10, 0.18 (21%) in optB88-vdW and 0.27 (30%) in RPBE. These are too few for a pass.", "A lower arrangement may exist. A fragment that is no step's reactant has seldom had such a start.", "Of 161 random states and tops on covered faces, a search twice as long from another seed found one lower by over 0.1 eV for 29 (18%), by 1.12 eV at most, and only a higher one for 25. It found one for 1 of the 2 that had none.", "In 14 random cases with no spin in the narrower cells, VASP's r²SCAN+rVV10 gave the saddles' heights over their two ends within 0.008 eV of this program's on average (1.0% of their mean size), and 0.04 eV at worst."], "search": "The learned potential PET-MAD relaxed 56 starts, and then 32 changes to the lowest. The starts brought the free molecule down onto the layer or into a hole in it, or took its poses from the clean face, so a lower form may lie behind a barrier. Another learned potential relaxed the lowest again. DFT relaxed 6 of the proposed structures.", "reaction": "RuOF4(g) → RuOF4*", "its_energy_eV": {"covered": {"rev-vdW-DF2": -1.91, "r²SCAN+rVV10": -2.63, "optB88-vdW": -1.95, "RPBE": -0.01, "range": "2.62 eV, 161% of their mean size (0.72 eV without RPBE)", "signs": "too near zero to tell"}, "clean": {"rev-vdW-DF2": -4.61, "r²SCAN+rVV10": -5.4, "optB88-vdW": -4.69, "RPBE": -2.98}}, "rise_from_the_clean_face_eV": {"rev-vdW-DF2": 2.7, "r²SCAN+rVV10": 2.78, "optB88-vdW": 2.74, "RPBE": 2.97, "range": "0.27 eV, 10% of their mean size (0.08 eV without RPBE)", "signs": "agree"}, "entrance": "PET-MAD pressed the molecule through the layer onto the slab and lifted it off in several ways, and DFT relaxed only the highest point of the lowest one or two, with the height of its centre held and springs that keep its bonds from stretching far, which can raise it. A point whose layer then moved by over 0.8 Å is passed over, so the easiest way in may be lower. It lay 2.7 Å from the slab, and at -0.20 eV against the free molecule in rev-vdW-DF2. So no clear barrier over the gas was seen, but the potential may hide one further in. In rev-vdW-DF2 it takes 0.8 eV/Å to hold it there, so it's on a steep slope, and the top lies elsewhere.", "in_rev-vdW-DF2": {"bonded": "Ru to 3 Ru; F to 1 Ru (×2); O to 3 Ru", "bonded_on_the_clean_face": "Ru to 3 Ru; F to 1 Ru (×3); O to 2 Ru", "bonds_to_the_slab_Å": {"Ru1–Ru(s)": [2.49, 2.84, 2.89], "F3–Ru(s)": [2.13], "F4–Ru(s)": [2.15], "O6–Ru(s)": [1.99, 2.05, 2.2]}, "own_bonds_Å": {"Ru1–F2": 1.88, "Ru1–F3": 2.0, "Ru1–F4": 2.03, "Ru1–F5": 1.87, "Ru1–O6": 2.1}, "bader_charge_e": -1.37, "bader_charges_e": {"Ru1": 1.58, "F2": -0.48, "F3": -0.57, "F4": -0.58, "F5": -0.49, "O6": -0.83}, "work_function_eV": {"the_layer_alone": 6.38, "with_it": 7.41}, "wavenumbers_cm-1": "68 90 96 152 159 173 207 230 259 310 333 347 426 448 469 500 593 628", "to_the_nearest_spectators_Å": ["F5–O(l) 2.46", "F4–O(l) 2.53", "O6–O(l) 2.80"], "structure_Å": "Ru1 0.00 0.00 2.06; F2 0.70 -0.65 3.68; F3 -1.79 -0.89 2.02; F4 1.69 1.12 2.02; F5 -0.79 1.37 3.05; O6 0.67 -1.81 1.23; Ru(s) -1.86 -0.54 -0.08; Ru(s) 0.86 -0.46 -0.22; Ru(s) -0.45 1.79 -0.09; Ru(s) 2.13 1.77 0.01; Ru(s) -0.53 -2.83 -0.08; Ru(s) 2.22 -2.80 0.03; O(l) -1.80 2.53 1.13; O(l) 3.53 2.60 1.11; O(l) -0.52 -4.34 1.20"}, "run_times": ["a search for a fragment's layers with the learned potential PET-MAD (82 atoms): 707 s on 16 vCPUs (AMD EPYC).", "anneals by molecular dynamics, and relaxations with a learned potential, and not DFT (74 atoms): 107 s on one shared H100.", "relaxations with a learned potential, and not DFT, 2 runs (74 to 80 atoms): 1 to 3 s each on one shared H100.", "rev-vdW-DF2 relaxation of a slab in our DFT code, 11 runs (74 to 80 atoms): 36 to 538 s each on 16 vCPUs (AMD EPYC, Intel Xeon).", "rev-vdW-DF2 single point on a slab in our DFT code, with a search for lower electronic states, 6 runs (74 to 80 atoms): 19 to 1,294 s each on 16 vCPUs (AMD EPYC, Intel Xeon).", "a search for a fragment's poses with the learned potential PET-MAD (70 atoms): 624 s on 16 vCPUs (AMD EPYC).", "a search for a fragment's poses among spectators with the learned potential PET-MAD (80 atoms): 426 s on 16 vCPUs (AMD EPYC).", "r²SCAN+rVV10 single point on a slab in our DFT code, with a search for lower electronic states, 3 runs (74 to 80 atoms): 116 to 991 s each on 16 vCPUs (AMD EPYC, Intel Xeon).", "optB88-vdW single point on a slab in our DFT code, with a search for lower electronic states, 3 runs (74 to 80 atoms): 38 to 500 s each on 16 vCPUs (AMD EPYC, Intel Xeon).", "RPBE single point on a slab in our DFT code, with a search for lower electronic states, 3 runs (74 to 80 atoms): 33 to 355 s each on 16 vCPUs (AMD EPYC, Intel Xeon).", "rev-vdW-DF2 force constants of an adsorbate by finite differences in our DFT code (80 atoms): 1,079 s on 16 vCPUs (Intel Xeon).", "rev-vdW-DF2 relaxation with a molecule's height held in our DFT code, with the learned potential PET-MAD choosing the steps (80 atoms): 385 s on 16 vCPUs (Intel Xeon)."]}